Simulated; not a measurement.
{"formula": "CsPdCr2O8", "space_group": "P-3", "property": "electric field gradients and quadrupole couplings", "method": {"name": "r²SCAN", "program": "dft", "known_error": "In our tests on 74 crystals, none a known magnet or with a U, 83 quadrupole couplings lay typically 10% from the measured ones, but small ones can be far off, and in four salts with nearly degenerate d orbitals Fe's Mössbauer splittings were mostly 1.6 to 3 times too large."}, "notes": ["The gradients are for atoms at rest. Vzz is the tensor's principal value of largest size. A coupling is the size of eQVzz/h, for the isotope's tabulated quadrupole moment Q (Stone, IAEA, INDC(NDS)-0833, 2021). A site's number counts its element's sites in the structure's order.", "The remaining notes are on the crystal's structure and ground state.", "r²SCAN can choose the wrong magnetic order, or give one to a crystal that really has none."], "caution": "The crystal's structure or ground state is in some doubt; see the notes after the results.", "values": {"sites": {"Cs": {"Vzz_1e21_V_per_m2": 4.56, "asymmetry": 0.04, "isotope": "133Cs", "quadrupole_coupling_size_MHz": 0.378, "highest_NQR_line_MHz": 0.081}, "Pd": {"Vzz_1e21_V_per_m2": null}, "Cr": {"Vzz_1e21_V_per_m2": 0.93, "asymmetry": 0.2, "isotope": "53Cr", "quadrupole_coupling_size_MHz": 3.36, "highest_NQR_line_MHz": 1.69}, "O1": {"Vzz_1e21_V_per_m2": 3.35, "asymmetry": 0.27, "Vzz_axis": "towards a neighbouring Cr", "isotope": "17O", "quadrupole_coupling_size_MHz": 2.08, "highest_NQR_line_MHz": 0.614}, "O2": {"Vzz_1e21_V_per_m2": 8.82, "asymmetry": 0.45, "isotope": "17O", "quadrupole_coupling_size_MHz": 5.46, "highest_NQR_line_MHz": 1.58}}}, "structure": {"cell": {"a": 5.157, "c": 8.524}, "sites": [["Cs", "1a", 0, 0, 0], ["Pd", "1b", 0, 0, 0.5], ["Cr", "2d", "1/3", "2/3", 0.2983], ["O", "2d", "1/3", "2/3", 0.11], ["O", "6g", 0.0498, 0.3401, 0.3571]], "relaxed_in": "r²SCAN", "starting_structure": "a calculated one from the Alexandria database"}, "ground_state": {"method": "r²SCAN", "program": "dft", "energy_above_hull_meV_per_atom": 18, "magnetic_order": "antiferromagnetic"}, "notes_on_the_results": {"notes": ["In 10²¹ V/m², Vzz comes out as −8.77 (asymmetry 0.12) at Pd. That isn't given as a value, since it's what is left of large parts that cancel, on which our codes have disagreed.", "By Löwdin's projections, O1's p orbital along the axis of Vzz holds 1.46 electrons, and the two across it 1.57 each on average; O2's p orbital along the axis of Vzz holds 1.45 electrons, and the two across it 1.65 each on average. These counts move charge from anions to cations, so they compare only between sites with like neighbours, and to about 0.03 electron. In our tests an imbalance of under 0.2 electron followed the gradient poorly.", "The gradients are those of the magnetic state, whose order, uneven filling of the orbitals or slight distortion can give a site a gradient or an asymmetry that the structure's symmetry forbids. Where it makes a site's atoms differ, the largest is given. Vzz runs from +5.62 to +8.82 at O2. An NQR line leaves out the hyperfine field of that order, which would split it.", "The remaining notes are on the crystal's structure and ground state.", "A distortion to a lower symmetry strains the crystal by up to 2.1% and shifts atoms by up to 0.08 Å, which is averaged out in the structure that is given.", "Without a U, the gap in r²SCAN of a compound with moments on an open d shell can be several times too narrow."]}, "run_times": {"this_property": ["r²SCAN single point with electric field gradients (24 atoms, 90 k-points, spin-polarised): 44 s on 16 vCPUs (Intel Xeon).", "r²SCAN single point (24 atoms, 90 k-points, spin-polarised): 34 s on 16 vCPUs (Intel Xeon).", "Together these used 21 vCPU-minutes."]}}